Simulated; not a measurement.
{"formula": "Ba2Zr3S8", "space_group": "C2/m", "property": "quasiparticle band gap", "method": {"name": "G₀W₀ from r²SCAN, without phonons or spin–orbit coupling, but for the values that name the coupling", "program": "dft", "known_error": "In our tests on nine chalcogenides, nitrides and silicides of early transition metals, G₀W₀ from r²SCAN missed the measured gap by 0.15 eV on average, and was usually too wide."}, "notes": ["For the gap with spin–orbit coupling, each band edge is moved as the coupling moves it in r²SCAN.", "Excitons absorb light below this gap: by some tens of meV in a covalent semiconductor, by up to several tenths of an eV in an oxide, and by 1 to 4 eV where molecular ions or separate groups, such as NO₂⁻ or VO₄³⁻, hold them.", "The DFT code gives the quasiparticle levels, and our own scripts extrapolate them in plane waves and k-points and interpolate them onto a denser mesh of k-points.", "Coordinates of k are in the reciprocal axes of the conventional cell."], "values": {"band_gap_eV": 2.73, "gap_type": "indirect", "valence_top_at": "zone-boundary point k = (0.5, 0.5, −0.5)", "conduction_bottom_at": "near k = (0.04, 0.14, 0.48)", "least_direct_gap_eV": 2.92, "least_direct_gap_at": "Γ", "numerical_error_eV": 0.07, "quasiparticle_weight_at_valence_top": 0.75, "quasiparticle_weight_at_conduction_bottom": 0.77, "gap_between_the_same_states_in_r²SCAN_eV": 1.84, "gap_between_the_same_states_with_bare_exchange_eV": 8.9, "band_gap_with_spin_orbit_eV": 2.73, "least_direct_gap_with_spin_orbit_eV": 2.91}, "structure": {"cell": {"a": 14.863, "b": 7.653, "c": 6.583, "beta": 108.23}, "sites": [["Ba", "4i", 0.2637, 0, 0.8281], ["Zr", "2a", 0, 0, 0], ["Zr", "4h", 0, 0.2618, 0.5], ["S", "4i", 0.0994, 0, 0.3977], ["S", "4i", 0.39, 0, 0.5337], ["S", "8j", 0.1001, 0.2308, 0.8928]], "relaxed_in": "r²SCAN+rVV10", "starting_structure": "a calculated one from the Alexandria database"}, "ground_state": {"method": "r²SCAN+rVV10", "program": "dft", "energy_above_hull_meV_per_atom": 52, "band_gap_eV": 1.81, "magnetic_order": "none"}, "notes_on_the_results": {"notes": ["G₀W₀ starts from r²SCAN without rVV10, whose gap on this structure is 1.83 eV.", "On 16 k-points, with the screening and the empty bands cut off at 100 eV, G₀W₀'s gap is an unconverged 2.72 eV. Extrapolating the mesh, from 9 and 16 points, changes that by −0.05 eV. Extrapolating the basis, by runs with harder PAW files and cutoffs of up to 260 eV on a coarser mesh, and by a remainder that is fitted to higher cutoffs in small cells, changes it by +0.06 eV. An edge lies between the mesh's points, where the correction is interpolated. The numerical error is about ±0.07 eV, mostly from the basis.", "Spin–orbit coupling changes r²SCAN's gap by under 0.02 eV."]}, "run_times": {"this_property": ["G₀W₀@r²SCAN quasiparticle energies with their ground state, 4 runs (13 atoms): from 32 s (2 k-points, 860 bands, 100 eV screening cutoff) to 2.6 min (2 k-points, 1,764 bands, 165 eV screening cutoff) on 4 vCPUs (Intel Xeon), summing to 4.5 min.", "G₀W₀@r²SCAN quasiparticle energies with their ground state, 2 runs (13 atoms): 29 s (16 k-points, 860 bands, 100 eV screening cutoff) and 82 s (2 k-points, 3,438 bands, 260 eV screening cutoff) on 16 vCPUs (Intel Xeon).", "r²SCAN+rVV10 single point with band energies, 2 runs (13 atoms, 30 k-points): 16 s (bands at 7 k-points) and 20 s (bands at 3 k-points) on 4 vCPUs (Intel Xeon).", "r²SCAN single point, 2 runs (13 atoms): 9 s (30 k-points) and 15 s (120 k-points) on 4 vCPUs (AMD EPYC).", "r²SCAN single point with band energies, 2 runs (13 atoms, 30 k-points): 8 s (bands at 62 k-points) and 9 s (bands at 42 k-points) on 16 vCPUs (AMD EPYC).", "r²SCAN single point with band energies (13 atoms, 30 k-points, bands at 15 k-points): 10 s on 4 vCPUs (AMD EPYC).", "r²SCAN+SOC single point with band energies (13 atoms, 30 k-points, with a search for the band edges over many further k-points): 19 s on 16 vCPUs (Intel Xeon).", "r²SCAN single point with band energies (13 atoms, 30 k-points, bands at 3 k-points): 19 s on 4 vCPUs (Intel Xeon).", "Together these used 63 vCPU-minutes."]}}